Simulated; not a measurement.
{"material": "amorphous WO₃", "defect": "interstitial Cl", "method": "These results are calculated by density functional theory, in the hybrid HSE06 unless a key names another functional. The film is modelled by 6 periodic cells, with no surface, which were chosen from 7 for a low energy and a wide gap. First the learned potential PET-MAD-S 1.6 quenched them from the melt at about 70 K/ps, with springs to keep hot anions from pairing. r²SCAN then aged each by keeping whichever of over 100 local disturbances lowered it, and r²SCAN+rVV10 relaxed it to zero stress. Plain r²SCAN then relaxed its atoms once more. Each site is a random hollow of a cell. The film only relaxes about the defect, and isn't melted or annealed with it, so an impurity that was there during growth may be bonded otherwise. The search can move the defect by a bond or more, and to another place at each charge. Our plane-wave PAW DFT code relaxed each charge at fixed volume and spin, first in r²SCAN (500 eV) from distorted starts and from the neighbouring charges' structures, and then in HSE06 (450 eV) from the best of those, at Γ. Spin–orbit coupling and zero-point motion are left out. Charged cells have Kumagai and Oba's correction, and vertical levels that of Gake et al., both in our own code, with the film's dielectric constants from perturbation theory in r²SCAN, at Γ in one to three of its cells.", "known_error": "In our tests, mostly on vacancies, H and main-group guests in oxides and nitrides, a site's thermodynamic level in HSE06 moved by 0.05 eV in VASP at the same structures (root mean square), by 0.2 in a cell four times as large, and by 0.2 with 60% more starts, which moved a mean of six sites by 0.1. Most hardly moved, and a few by 1 eV or more. Those starts moved HSE06's vertical levels by 0.4 eV, and formation energies in both HSE06 and r²SCAN by 0.2, apart from two sites in Si₃N₄. Where we compared them, HSE06's gaps of such cells lay from about 1.5 eV under measured ones (SiO₂ and AlN) to about 1 over (Nb₂O₅), so whether a level near an edge is in a real film's gap isn't settled.", "check_against_measurements": "In HSE06, eleven vertical levels in amorphous oxides were 0.9 eV from measured absorption, photoemission and detrapping energies (root mean square), which misses our bar of 0.6, though an absorption also has the attraction that these leave out. The error in a change was 1.2 eV, against 2.1 for predicting none. HSE06's thermodynamic levels in two silicate glasses failed against redox potentials in melts: under 80% of pairs were in order, and changes were worse than predicting none. A melt compensates each charge and these cells don't, and the errors follow the defect's charge, by about 1 eV for each unit.", "definitions": "A level is the Fermi level at which two relaxed charges are equal in energy, whatever barrier lies between them. A vertical level keeps the atoms of its first charge, and has no attraction between electron and hole. Each method's edges are its own highest filled and lowest empty levels of the same cell with nothing added. They can be tail states, and they and the film's own traps can lie on the miscoordinated atoms that a fast quench leaves. U is the level at which a charge gains an electron less that at which it loses one. It is given only at sites where every carrier is on or beside the defect, so its mean needn't be the difference of the mean levels. A carrier counts as spread if under about half of it lies in a sphere of 15 atoms' volume. So small a cell can't hold a shallow, hydrogen-like state. A state with no unpaired electron is spin-restricted. Each method has its own state of each charge, which is the lowest that it found, except that one with a spread carrier has to be 0.7 eV lower to count, and one with a carrier trapped elsewhere 0.5 eV. Charges that weren't tried can be lower, as the film itself can trap further carriers. A bond is any contact within 0.45 Å of the covalent radii's sum that no third atom bridges at over 80°. Formation energies have the Fermi level at the method's own valence edge, and exchange atoms with Cl₂ molecules. They leave out what the glass itself gained, where undoing the defect shows a gain. An atom's spin or share is that in its Voronoi cell.", "charges_tried": ["+1", "0", "−1"], "site": "4 of 6", "place_angstrom": [10.48, 5.07, 1.14], "the_host_cells_atoms_by_number_of_bonds_in_r2scan": {"O": {"1": 19, "2": 57, "3": 5}, "W": {"4": 2, "5": 10, "6": 15}}, "structure_before_relaxing_made_from_the_r2scan_host": {"lattice_angstrom": [[11.431, 1.325, -2.055], [1.124, 13.928, 0.415], [-1.978, 0.511, 13.514]], "positions_angstrom": {"O1": [3.2, 6.25, 3.5], "O2": [7.05, 8.84, 0.23], "O3": [9.49, 2.51, 4.41], "O4": [0.54, 2.2, 6.27], "O5": [6.34, 2.39, -1.17], "O6": [10.69, 13.88, 4.27], "O7": [8.64, 14.05, 0.04], "O8": [5.62, 5.25, 11.25], "O9": [0.98, 9.41, 4.62], "O10": [8.27, 1.35, 2.01], "O11": [3.56, 6.27, 8.43], "O12": [8.55, 11.13, 5.32], "O13": [7.26, 13.14, 9.06], "O14": [10.4, 10.38, 7.37], "O15": [6.37, 2.67, 10.23], "O16": [5.33, 1.61, 7.97], "O17": [4.33, 9.61, 0.04], "O18": [4.48, 1.86, 2.09], "O19": [3.82, 9.11, 11.07], "O20": [3.67, 11.25, 3.36], "O21": [5.76, 5.22, 2.84], "O22": [-1.03, 11.6, 11.12], "O23": [11.24, 13.14, 6.63], "O24": [1.69, 2.3, 2.77], "O25": [0.17, 7.89, 0.88], "O26": [0.58, 6.69, 4.61], "O27": [1.44, 10.35, 10.63], "O28": [2.45, 7.39, 6.14], "O29": [1.41, 13.64, 7.34], "O30": [6.01, 12.01, 4.44], "O31": [4.66, 12.46, 0.79], "O32": [6.53, 11.62, 7.15], "O33": [4.87, 10.56, 9.06], "O34": [4.22, 13.76, 3.25], "O35": [3.7, 3.9, 9.62], "O36": [6.01, 10.63, 2.2], "O37": [5.68, 4.47, 7.84], "O38": [2.9, 1.15, 5.2], "O39": [2.17, 9.23, 2.4], "O40": [11.5, 11.4, 4.9], "O41": [1.48, 4.35, 5.12], "O42": [3.83, 5.21, 6.0], "O43": [-1.5, 8.32, 5.34], "O44": [10.07, 16.51, 0.05], "O45": [10.23, 1.67, 7.07], "O46": [4.93, 12.65, 12.96], "O47": [3.14, -0.08, 7.71], "O48": [6.78, 2.59, 3.75], "O49": [1.82, 11.63, 5.4], "O50": [3.94, 4.29, 1.57], "O51": [3.28, 2.9, 7.21], "O52": [2.55, 8.77, 8.72], "O53": [7.66, 11.94, 13.48], "O54": [3.45, 11.89, 10.87], "O55": [3.1, 14.53, 11.92], "O56": [1.32, 12.4, 12.23], "O57": [5.68, 14.54, 10.8], "O58": [2.41, 15.31, 9.29], "O59": [2.36, 11.25, 8.11], "O60": [0.99, 11.76, 2.71], "O61": [1.59, 10.38, 0.25], "O62": [7.95, 1.19, 8.62], "O63": [6.45, 11.77, 10.97], "O64": [7.92, 1.33, 5.91], "O65": [0.25, 7.52, 7.42], "O66": [6.55, 3.11, 1.23], "O67": [6.94, -0.07, 11.0], "O68": [8.9, 12.85, 7.01], "O69": [6.73, 13.31, 2.24], "O70": [5.19, 7.74, 2.18], "O71": [1.44, 5.14, 7.63], "O72": [2.03, 8.49, -1.16], "O73": [3.29, 6.58, 13.56], "O74": [4.15, 3.15, 4.1], "O75": [2.82, 6.93, 0.98], "O76": [1.2, 6.7, 9.9], "O77": [-1.05, 4.84, 6.06], "O78": [6.34, 14.09, 6.29], "O79": [-0.59, 3.18, 8.2], "O80": [7.76, 10.2, 9.12], "O81": [8.13, 13.72, 4.56], "W82": [-0.1, 1.39, 7.91], "W83": [6.54, 11.37, 9.06], "W84": [9.46, 15.22, 4.28], "W85": [5.48, 3.41, 2.76], "W86": [1.13, 11.89, 7.05], "W87": [3.16, 12.92, 12.4], "W88": [1.75, 8.44, 0.72], "W89": [5.01, 3.72, 10.87], "W90": [3.12, 1.65, 3.37], "W91": [6.05, 0.86, 9.54], "W92": [7.59, 1.82, 0.3], "W93": [2.4, 5.95, 5.01], "W94": [10.13, 11.55, 6.18], "W95": [0.28, 10.89, 12.04], "W96": [0.15, 8.14, 5.63], "W97": [5.65, 9.17, 1.14], "W98": [1.84, 7.11, 8.4], "W99": [6.77, 12.91, 12.43], "W100": [3.19, 10.18, 9.94], "W101": [3.9, 1.12, 6.79], "W102": [1.99, 10.71, 3.57], "W103": [5.31, 12.41, 2.5], "W104": [9.91, 14.45, 7.63], "W105": [0.3, 4.03, 6.68], "W106": [4.0, 4.58, 7.75], "W107": [4.41, 6.02, 1.5], "W108": [7.2, 12.54, 5.62], "Cl109": [10.48, 5.07, 1.14]}}, "gap_in_hse06_ev": 3.85, "gap_in_r2scan_ev": 2.79, "levels": [{"charges": "+1/0", "above_valence_edge_in_hse06_ev": 2.9, "below_conduction_edge_in_hse06_ev": 0.96, "above_valence_edge_in_r2scan_ev": 1.91}, {"charges": "0/−1", "above_valence_edge_in_hse06_ev": 1.16, "below_conduction_edge_in_hse06_ev": 2.7, "above_valence_edge_in_r2scan_ev": 0.58}, {"charges": "+1/−1", "above_valence_edge_in_hse06_ev": 2.03, "below_conduction_edge_in_hse06_ev": 1.83, "above_valence_edge_in_r2scan_ev": 1.24}], "vertical_levels": [{"from_charge": "0", "to_charge": "−1", "above_valence_edge_in_hse06_ev": 4.3, "below_conduction_edge_in_hse06_ev": -0.45, "notes_on_hse06": ["Here it lies within the conduction band."]}], "u_by_charge_in_hse06_ev": {"0": -1.74}, "states_in_hse06": [{"charge": "+1", "unpaired_electrons": 0, "carriers": "on or beside the defect", "lowest_of_the_charges_tried_at_fermi_levels": "below 2.03 eV", "formation_energy_in_hse06_ev": -1.67, "formation_energy_in_r2scan_ev": -0.91, "correction_included_in_hse06_ev": 0.11, "bonds_of_the_added_Cl": "O at 1.66 Å", "new_bonds_between_anions": ["O3–Cl109 at 1.65 Å"], "other_minima": [{"uncorrected_energy_over_this_in_hse06_ev": 0.2, "unpaired_electrons": 0}], "unpaired_electrons_tried_in_either_method": [0, 2], "starts": {"HSE06": 2, "r²SCAN": 29}, "largest_force_ev_per_angstrom": 0.039, "relaxed_positions_of_atoms_that_moved_over_0.15_angstrom": {"O2": [7.76, 8.61, 1.02], "O3": [9.38, 2.62, 4.2], "O4": [0.63, 2.23, 6.45], "O8": [5.85, 5.22, 11.16], "O10": [8.05, 1.19, 1.97], "O17": [5.42, 9.8, 0.0], "O19": [3.67, 8.89, 11.04], "O20": [3.69, 11.09, 3.5], "O22": [-0.95, 11.72, 11.03], "O24": [1.68, 2.12, 2.68], "O25": [0.13, 7.69, 0.78], "O30": [5.97, 11.96, 4.67], "O31": [4.75, 12.12, 1.03], "O32": [6.53, 11.45, 7.3], "O33": [4.9, 10.47, 9.21], "O34": [4.29, 13.65, 3.32], "O35": [3.86, 3.97, 9.54], "O36": [6.23, 10.48, 2.59], "O37": [5.76, 4.54, 7.65], "O39": [2.02, 9.28, 2.33], "O41": [1.31, 4.36, 5.17], "O46": [5.14, 12.49, 13.09], "O47": [3.0, 0.03, 7.68], "O53": [7.9, 12.1, 13.63], "O54": [3.49, 11.65, 11.02], "O55": [3.1, 14.08, 12.24], "O56": [1.41, 11.96, 12.53], "O58": [2.41, 15.45, 9.46], "O60": [1.12, 11.86, 2.74], "O61": [1.25, 10.2, 0.07], "O63": [6.6, 11.65, 11.15], "O69": [6.78, 13.16, 2.35], "O72": [2.31, 8.43, -1.08], "O77": [-1.02, 5.18, 6.3], "O78": [6.37, 14.0, 6.43], "O80": [7.78, 10.07, 9.27], "W83": [6.57, 11.23, 9.35], "W84": [9.22, 15.0, 4.21], "W87": [3.34, 12.48, 12.67], "W97": [6.19, 9.09, 1.42], "W99": [6.92, 12.95, 12.58], "W103": [5.41, 12.25, 2.71], "W105": [0.2, 4.12, 6.79], "W108": [7.13, 12.39, 5.91], "Cl109": [9.27, 3.96, 3.24]}}, {"charge": "0", "unpaired_electrons": 1, "carriers": "on or beside the defect", "formation_energy_in_hse06_ev": 1.22, "formation_energy_in_r2scan_ev": 0.99, "bonds_of_the_added_Cl": "none", "atoms_with_most_spin": [{"atom": "Cl109", "spin": 0.95}], "other_minima": [{"uncorrected_energy_over_this_in_hse06_ev": 0.12, "unpaired_electrons": 1}, {"uncorrected_energy_over_this_in_hse06_ev": 0.59, "unpaired_electrons": 1, "carriers": "some trapped elsewhere in the film"}], "unpaired_electrons_tried_in_either_method": [1], "starts": {"HSE06": 4, "r²SCAN": 30}, "largest_force_ev_per_angstrom": 0.015, "relaxed_positions_of_atoms_that_moved_over_0.15_angstrom": {"O5": [6.47, 2.49, -1.19], "O8": [5.83, 5.27, 11.19], "O17": [4.34, 9.52, 0.16], "O35": [3.86, 3.96, 9.59], "O37": [5.74, 4.57, 7.71], "W89": [5.15, 3.77, 10.84], "Cl109": [8.99, 6.2, 1.4]}}, {"charge": "−1", "unpaired_electrons": 0, "lowest_of_the_charges_tried_at_fermi_levels": "above 2.03 eV", "formation_energy_in_hse06_ev": 2.38, "formation_energy_in_r2scan_ev": 1.57, "correction_included_in_hse06_ev": -0.08, "bonds_of_the_added_Cl": "W at 2.26 Å", "other_minima": [{"uncorrected_energy_over_this_in_hse06_ev": 0.73, "unpaired_electrons": 0}], "unpaired_electrons_tried_in_either_method": [0, 2], "starts": {"HSE06": 2, "r²SCAN": 22}, "largest_force_ev_per_angstrom": 0.026, "relaxed_positions_of_atoms_that_moved_over_0.15_angstrom": {"O1": [3.4, 6.56, 3.54], "O2": [7.76, 8.89, 0.77], "O3": [9.47, 2.58, 3.86], "O4": [0.61, 2.57, 6.94], "O8": [5.87, 5.22, 11.14], "O9": [0.86, 9.48, 4.56], "O10": [8.01, 1.17, 1.96], "O11": [3.78, 6.39, 8.34], "O14": [10.23, 10.35, 7.25], "O17": [5.23, 9.86, -0.04], "O19": [3.75, 8.97, 11.08], "O25": [0.17, 7.74, 0.93], "O26": [0.69, 6.71, 4.8], "O28": [2.61, 7.64, 6.11], "O29": [1.25, 13.73, 7.53], "O30": [5.92, 12.0, 4.6], "O31": [4.68, 12.23, 0.99], "O32": [6.6, 11.46, 7.25], "O35": [3.89, 4.02, 9.47], "O36": [6.17, 10.58, 2.49], "O37": [5.94, 4.62, 7.78], "O41": [1.86, 4.51, 4.83], "O42": [4.22, 5.45, 5.88], "O45": [10.42, 1.33, 7.45], "O46": [5.03, 12.5, 13.03], "O47": [2.69, 0.49, 7.83], "O51": [3.52, 3.13, 7.01], "O53": [7.79, 12.02, 13.48], "O54": [3.41, 11.7, 10.96], "O55": [3.05, 14.16, 12.18], "O56": [1.31, 12.06, 12.44], "O58": [2.07, 15.89, 10.02], "O60": [1.05, 11.91, 2.73], "O61": [1.32, 10.24, 0.14], "O64": [8.26, 1.38, 5.84], "O70": [5.41, 7.76, 2.07], "O71": [1.82, 5.34, 7.12], "O72": [2.26, 8.41, -1.03], "O76": [1.35, 6.44, 9.71], "O77": [-0.8, 5.01, 6.94], "O78": [6.03, 13.9, 6.54], "O79": [-1.49, 2.47, 8.64], "O80": [7.71, 10.04, 9.26], "O81": [7.91, 13.83, 4.74], "W82": [-0.16, 1.46, 8.43], "W87": [3.24, 12.55, 12.61], "W89": [5.12, 3.76, 10.77], "W93": [2.68, 6.16, 5.05], "W95": [0.2, 10.76, 12.0], "W97": [6.18, 9.21, 1.29], "W98": [1.95, 7.04, 8.26], "W101": [3.75, 1.29, 6.8], "W103": [5.34, 12.34, 2.67], "W105": [0.44, 4.18, 6.17], "W106": [4.27, 4.77, 7.62], "W108": [7.11, 12.6, 5.74], "Cl109": [10.65, 4.98, 2.28]}}]}